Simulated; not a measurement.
{"formula": "La5Au4Zn", "space_group": "P4/mmm", "property": "relaxed structure and formation energy", "method": {"name": "r²SCAN", "program": "our DFT code", "known_error": "On alloys and other crystals with few anions or none in our tests, it missed measured formation enthalpies by 0.05 eV per atom and volumes by 1.5% on average. Its competing phases and elements may have used any of our builds. Put on one zero, their energies agreed within 0.13 meV per atom in nine of ten, but about one magnetic run in fifty ended in another state."}, "notes": ["A learned potential took the relaxation's first steps, and DFT finished it. No distortion of lower symmetry was looked for, except any that an order of spins or orbitals brings, so the crystal may be unstable against one.", "The values with spin–orbit coupling rest on a further run, with no atom moved. All the others leave it out. In our tests on six compounds, our DFT code and VASP differed by 0.01 eV per atom on average in the coupling's effect on the formation energy.", "The hull is built from a list of measured and predicted phases of these elements, in the same method. Most of those were relaxed by a learned potential and then loosely by DFT, which in a few left the potential's cell as it was.", "In our tests the cohesive energies of 22 transition metals missed by 0.4 eV per atom on average, and a compound carries its elements' errors in proportion.", "The states at the Fermi level are averaged over about 0.1 eV.", "A label such as La1 counts that element's sites, in the structure's order.", "The formation energy is relative to double hcp La, fcc Au and hcp Zn.", "Our list of phases has no other structure of this formula, so none was compared."], "values": {"formation_energy_eV_per_atom": -0.737, "energy_above_hull_meV_per_atom": 49, "cohesive_energy_eV_per_atom": 4.22, "band_gap_eV": 0.0, "states_at_fermi_level_per_eV_per_atom": 0.78, "unenhanced_sommerfeld_coefficient_mJ_per_K2_per_mol_of_atoms": 1.85, "density_g_per_cm3": 9.61, "volume_Å3_per_atom": 26.75, "magnetic_order": "none", "formation_energy_with_spin_orbit_eV_per_atom": -0.75, "band_gap_with_spin_orbit_eV": 0.0, "states_at_fermi_level_with_spin_orbit_per_eV_per_atom": 0.76, "dimensions_of_bonding": 3, "is_polar": false, "nearest_neighbours_Å": {"La–Au": 3.25, "La–Zn": 3.25}, "neighbours": {"La1": "8 Au at 3.26 Å and 6 La (2 at 3.76 and 4 at 3.78 Å)", "La2": "8 Au (4 at 3.27 and 4 at 3.28 Å) and 6 La (1 at 3.76, 1 at 3.77 and 4 at 3.78 Å)", "La3": "4 Zn at 3.25 Å, 4 Au at 3.25 Å and 6 La (1 at 3.69, 1 at 3.77 and 4 at 3.78 Å)", "Au1": "8 La (4 at 3.26 and 4 at 3.27 Å)", "Au2": "8 La (4 at 3.25 and 4 at 3.28 Å)", "Zn": "8 La at 3.25 Å"}, "shortest_distances_of_other_pairs_Å": {"Au–Zn": 3.7, "Au–Au": 3.74, "Zn–Zn": 3.78}, "lowest_mixture_of_other_formulas": [{"formula": "LaAu", "space_group": "Cmcm", "share_of_atoms": 0.8, "formation_energy_eV_per_atom": -0.9, "structure_is_from": "the Materials Project"}, {"formula": "LaZn", "space_group": "Pm-3m", "share_of_atoms": 0.2, "formation_energy_eV_per_atom": -0.329, "structure_is_from": "the Materials Project"}], "energy_above_that_mixture_meV_per_atom": 49}, "structure": {"cell": {"a": 3.777, "c": 18.749}, "sites": [["La", "1a", 0, 0, 0], ["La", "2g", 0, 0, 0.2006], ["La", "2g", 0, 0, 0.4015], ["Au", "2h", 0.5, 0.5, 0.0998], ["Au", "2h", 0.5, 0.5, 0.3026], ["Zn", "1d", 0.5, 0.5, 0.5]], "relaxed_in": "r²SCAN", "before_relaxation": {"source": "a calculated one from the Alexandria database", "space_group": "P4/mmm", "cell": {"a": 3.779, "c": 18.891}, "sites": [["La", "1a", 0, 0, 0], ["La", "2g", 0, 0, 0.201], ["La", "2g", 0, 0, 0.4011], ["Au", "2h", 0.5, 0.5, 0.0997], ["Au", "2h", 0.5, 0.5, 0.3026], ["Zn", "1d", 0.5, 0.5, 0.5]]}}, "notes_on_the_results": {"notes": ["No lower state came from starting with parallel or opposed spins."]}, "run_times": {"relaxation_and_ground_state": ["The learned potential PET-MAD, first guess at the structure, which DFT may not use (10 atoms): 15 s on 4 vCPUs (AMD EPYC).", "Our DFT code, r²SCAN single point, 12 runs (10 atoms): from 14 s (162 k-points, light settings) to 40 s (128 k-points, spin-polarised, light settings) on 4 vCPUs (AMD EPYC), summing to 5.4 min.", "Our DFT code, r²SCAN single point, 2 runs (20 atoms, spin-polarised, light settings): 14 s (64 k-points) and 15 s (81 k-points) on 16 vCPUs (AMD EPYC).", "Our DFT code, r²SCAN relaxation, 2 runs (10 atoms): 12 s (144 k-points, 5 steps) and 16 s (507 k-points, 4 steps) on 16 vCPUs (AMD EPYC).", "Our DFT code, r²SCAN single point with band energies (10 atoms, 256 k-points, bands at 111 k-points): 14 s on 16 vCPUs (AMD EPYC).", "Our DFT code, r²SCAN single point with density of states (10 atoms, 98 k-points, 784-point k-mesh for the density of states): 41 s on 4 vCPUs (AMD EPYC).", "Our DFT code, r²SCAN+SOC single point with density of states (10 atoms, 98 k-points, 784-point k-mesh for the density of states): 36 s on 16 vCPUs (AMD EPYC).", "Together these used 54 vCPU-minutes."]}}